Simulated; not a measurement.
{"property": "adsorption energy", "adsorbate": "F", "adsorbate_name": "fluorine atom", "adsorbate_formula": "F", "surface": "bare bixbyite In₂O₃(111)", "series": ["Adsorption of single atoms on bare bixbyite In₂O₃(111), changing the element", "Adsorption of the radicals CH3, NH2, OH and F on bare bixbyite In₂O₃(111), changing the element", "Adsorption of F on bare oxides, changing the oxide", "Adsorption of F on bixbyite In₂O₃(111), changing how the surface is ended"], "definition": "The energy of the slab with one adsorbate, less those of the relaxed clean slab and the free adsorbate, so that a negative one means binding. It has no zero-point, thermal or spin–orbit term.", "method": "Plane-wave PAW DFT, with a dipole correction and Gaussian smearing of 0.01 eV, extrapolated to none. r²SCAN+rVV10 relaxed the slabs at a cutoff of 570 eV with the Γ point. rev-vdW-DF2, RPBE-D3, HSE06-D3 and ωB97M-V are self-consistent single points on those structures, at 510 eV (570 for ωB97M-V). D3 is the dftd3 library's, with zero damping for RPBE and Becke–Johnson damping for HSE06. The free adsorbate is in a box, at Γ. The DFT code's cutoffs are the middle of a smooth edge, and its single points have its search for lower electronic states. Its runs with the adsorbate are spin-polarised, with the total moment held.", "slab": "The slab was cut from the bulk crystal, with 3 trilayers, of which the lowest is held. Its back is bare and relaxed. Its cell has 72 O and 48 In, and one adsorbate on one side, which is 0.56 per nm².", "search": "The learned potential PET-MAD with D3 proposed poses from 64 starts and 8 further moves. DFT took a few steps in 10 trials, and went on to relax 4. The search didn't look for reactions with the surface or for sites beneath it, which may lie lower. Starts were put in contact, so a barrier may lie between the gas and a structure here.", "known_errors": "Against 25 measured energies of small molecules on bare MgO, TiO₂ and ZnO, r²SCAN+rVV10 passed our check. It missed them by 0.12 eV on average (20% of their mean), always binding too strongly, and changes between like cases by 0.08 eV (23%). The other methods' errors in the energies were 9% in rev-vdW-DF2, 17% in RPBE-D3, 24% in HSE06-D3 and 19% in ωB97M-V. None of those adsorbates had F, so this case counts as unchecked. In 76 adsorptions of molecules on silicon and, less often, its oxide and nitride, mostly weak ones, the mean differences from our values corrected to CCSD(T) were 8% (0.05 eV) for r²SCAN+rVV10, 10% for rev-vdW-DF2, 12% for ωB97M-V, 15% for RPBE-D3 and 17% for HSE06-D3. In 70 random cases, two searches that were at least as thorough as this one differed by over 0.05 eV in five (by up to 1.2 eV, or about 50%), and in a sixth only one of them found a minimum with the molecule whole. So a lower structure is missed in a few per cent or more. In 25 cases, 1.3 to 2 times the area moved the energy by 0.02 eV on average (1%), and 0.19 at most. In 27 cases on nine crystalline faces, a slab half as thick again moved it by 0.01 eV on average (1%) and 0.08 at most, but on rutile TiO₂(110) the thickness moved it by up to 0.3 eV (12%).", "adsorption_energy_eV": {"r²SCAN+rVV10": -2.92, "rev-vdW-DF2": -2.91, "RPBE-D3": -2.61, "HSE06-D3": -2.56, "ωB97M-V": -2.68}, "the_same_from_half_of_F2_eV": {"r²SCAN+rVV10": -2.06, "rev-vdW-DF2": -1.73, "RPBE-D3": -1.63, "HSE06-D3": -1.78, "ωB97M-V": -1.87}, "in_r²SCAN+rVV10": {"geometry": {"about": "A bond here is a distance within 0.4 Å of the sum of two covalent radii, or 0.3 Å with H.", "binding": "It is bonded to 2 In of the surface.", "bonds_to_the_surface": {"adsorbate F to surface In (which had bonds to 5 O)": {"ang": [2.22, 2.27], "bond_index_ICOBI": [0.31, 0.29]}}, "height_of_its_lowest_F_over_the_outermost_O_ang": 0.37, "largest_move_in_the_slab_but_for_H_ang": {"In": 0.31}, "shortest_distance_to_its_periodic_images_ang": 14.32}, "parts_of_the_energy_eV": {"straining_the_slab": 1.55, "joining_the_two_in_those_shapes": -4.47}, "rVV10's_term_within_the_whole_eV": -0.09, "bader_charges_e": {"net_on_the_adsorbate's_atoms": -0.79, "at_its_closest_bonds_before_and_after": {"surface In (which had bonds to 5 O)": [1.89, 1.99]}}, "shift_of_the_vacuum_level_on_adsorption_eV": 0.09, "moments_muB": {"free_adsorbate": 1.0, "clean_slab": 0.0, "slab_with_the_adsorbate": 1.0, "of_which_on_the_adsorbate_by_hirshfeld": 0.0, "largest_on_an_atom_of_the_slab": {"O": 0.77}}, "vibrations": {"about": "Harmonic and unscaled. The slab is fixed but for atoms bonded to the adsorbate (unless 6.5 or more times as heavy as their partner), so some modes are partly the slab's. The zero-point change is with all of it fixed. The adsorbed list has only modes with over 12% of their kinetic energy on the adsorbate. Modes against the surface are rough, and those under 100 cm⁻¹ aren't listed.", "adsorbed_per_cm": [341], "change_of_zero_point_energy_on_adsorption_eV": 0.04}, "other_relaxed_structures": [{"binding": "It is bonded to 3 In of the surface. Within the slab 2 In–O bonds opened and 1 In–O bond formed.", "closest_bonds": ["adsorbate F to surface In (which had bonds to 5 O), 2.29 Å", "adsorbate F to surface In (which had bonds to 6 O), 2.29 Å"], "energy_from_the_same_zero_eV": -2.86}], "structure": {"about": "In Å, from the slab's nearest atom, with z along the outward normal.", "cell_ang": [[14.324, 0.0, 0.0], [-7.162, 12.405, 0.0], [0.0, 0.0, 25.0]], "adsorbate": ["F -1.76 -0.66 1.17"], "nearest_atoms_of_the_slab": ["In 0.00 0.00 0.00", "In -3.52 -0.17 -0.16", "O -1.72 0.65 -1.02", "O -3.26 -2.37 -0.65", "O -0.07 -1.91 -1.00", "In -1.53 -3.49 -0.49", "O 0.07 2.08 0.52", "O -3.78 1.95 0.35", "O 1.75 -1.12 0.82", "In -1.85 2.72 -0.09", "O -5.44 -0.99 0.29"]}}, "orbital_levels_from_the_vacuum_eV": {"about": "A thin slab's edges differ from a thick crystal's, and may be those of either face. An empty level within 1.2 eV of the vacuum is left out.", "r²SCAN+rVV10": {"clean_slab_over_the_whole_zone": {"highest_filled": -6.5, "lowest_empty": -5.09}, "free_adsorbate": {"highest_filled": -10.74, "lowest_empty": -8.07}, "with_the_adsorbate_on_the_mesh": {"highest_filled": -6.6, "lowest_empty": -6.17, "shares_of_those_on_the_adsorbate": [0.0, 0.0]}}, "HSE06": {"clean_slab_over_the_whole_zone": {"highest_filled": -7.18, "lowest_empty": -4.79}, "free_adsorbate": {"highest_filled": -12.13, "lowest_empty": -7.11}, "with_the_adsorbate_on_the_mesh": {"highest_filled": -7.25, "lowest_empty": -5.57, "shares_of_those_on_the_adsorbate": [0.0, 0.0]}}}, "runs_below": "They are those on the slab with its adsorbate, and any that ran out of memory. The references' had like inputs, and are left out with their warnings. The first steps were stopped after six on purpose, which the DFT code can call a failure.", "run_times": ["search for poses with the learned potential PET-MAD-S 1.6.0 and D3 (121 atoms): 555 s on 16 vCPUs (AMD EPYC).", "r²SCAN+rVV10 first steps from several poses in the DFT code, 3 runs (121 atoms): 550 to 1,218 s each on 8 vCPUs (AMD EPYC).", "r²SCAN+rVV10 relaxation, 4 runs (121 atoms): 187 to 247 s each on 8 vCPUs (AMD EPYC).", "run in the DFT code that needed more memory: 188 s on 8 vCPUs (AMD EPYC).", "r²SCAN+rVV10 forces at displaced structures, for vibrations, in the DFT code (121 atoms): 1,002 s on 16 vCPUs (AMD EPYC).", "r²SCAN+rVV10 single point, 2 runs (121 atoms): 325 to 489 s each on 8 vCPUs (AMD EPYC).", "rev-vdW-DF2 and RPBE single points (121 atoms): 289 s on 8 vCPUs (AMD EPYC).", "HSE06 single point (121 atoms): 33 s on one H200.", "ωB97M-V single point (121 atoms): 67 s on one H200."]}